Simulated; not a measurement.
{"property": "hyperfine couplings of a paramagnetic defect, as ESR and ENDOR would see them", "host": "monoclinic HfO₂", "formula": "HfO2", "defect": "F on a site of O next to Sn on a site of Hf", "symbol": "F_O–Sn_Hf", "charge": 0, "spin_S": "1/2", "lies_on": "site 2 of O's 2 kinds (3 Hf at a mean 2.08 Å in the crystal)", "method": "Every coupling is calculated by DFT, and not measured, in the plane-wave PAW program VASP 6.6.1 (a patched build), with the tensors as in Szász, Hornos, Marsman and Gali (Phys. Rev. B 88, 075202). Each is under its method's name: the screened hybrid HSE06; DD-PBE0, an unscreened hybrid with a share of 1/ε∞ = 0.22 of exact exchange (with ε∞ from r²SCAN in our DFT code); the meta-GGA r²SCAN; or the GGA PBEsol. With less exact exchange a trapped carrier tends to spread further. The cell has 144 sites, on r²SCAN's lattice from our DFT code, with the Γ point alone, a cutoff of 400 eV and the PAW files F, Hf_sv, O and Sn_d_GW. The starting structure and the spin came from an earlier search over sites, shapes and spins, in r²SCAN and HSE06 in our DFT code. HSE06 relaxed it at that spin, aiming at forces under 0.05 eV/Å. Each method was then made self-consistent at that one structure and spin, from HSE06's orbitals. The contact term includes VASP's perturbative term for the core's polarisation at F and O, which VASP finds with a GGA's potential in every method. It leaves out the frozen core's polarisation at Hf and Sn. No quadrupole coupling is given for Hf, as the field gradient there depends too much on the PAW file or on spin–orbit coupling. The calculation is scalar-relativistic, with no spin–orbit coupling, and so has no g shift and no orbital term. It has no vibrations either. Nuclear spins, moments and abundances are from EasySpin's table, after Stone (IAEA INDC(NDS)-0658 and 0650).", "lab_check": "For nuclei other than transition-metal guests' own, the method passed its check against 73 measured couplings of 45 centres: HSE06's median error in a coupling's size was 7%, with 65 within 30%. DD-PBE0's was 7%, r²SCAN's 10% and PBEsol's 19%. HSE06's median error in 16 measured quadrupole couplings' sizes was 8%, and 58 of 71 centres had the point group of their source's model. Signs weren't checked, and many of the measured values were read from abstracts or from others' tables. Another 8 measured centres have no finished calculation.", "known_error": "In tests in HSE06 on a few centres, the largest coupling of the atom with the most spin changed by up to 7% in a cell twice as large (5 centres, in SiC, AlN, Si₃N₄ and HfO₂), by up to 3% with a higher cutoff and finer grids (9 centres), and by under 1% when relaxed further (10). In the first two of those tests, weaker couplings changed by up to 11% and 6%. All of those were at the Γ point. For five more centres in smaller cells of InGaZnO₄, In₂O₃ and ZnO, three of them at a mean-value point, the higher cutoff and finer grids changed none by over 4%. In narrower gaps the spin reaches further, and the errors are larger: for Se⁺ in Si, in PBEsol, 512 sites on a mesh changed the nearest Si's coupling by about 20%, and a weaker one by over a factor of two. Each PAW file was tested on a few small radicals or free ions, against all-electron X2C in PySCF in the same functional, with the coupling's operator by our own code. Each isotope below has VASP's error in a for the worst test with s-like spin, and for the worst with pure p or d spin, whose a comes from polarisation alone, where there was such a test. Those errors are percentages of the all-electron HSE06 value, and a positive one lies on the side away from zero. With p or d spin, much of r²SCAN's and PBEsol's difference from HSE06 in a is this error in the core's treatment, so b and the atoms' spins compare the functionals more fairly. The field gradients weren't tested in that way. Quadrupole couplings of B, Zn, Ga, Ge and In may be somewhat off. Searching 61 defects again, with three times the random moves, found a lower state at 7 of their 183 stable charges (4%).", "definitions": "Couplings are for H = S·A·I, with the state's whole spin S, and include the sign of the isotope's magnetic moment. The isotropic part a is the contact term. The axial part b is half of the dipolar principal value of largest size, so an axial tensor has a + 2b along its axis and a − b across it. At g = 2, 28.0 MHz splits a line by 1 mT. Vzz is the electric field gradient's principal value of largest size, and η is |Vxx − Vyy|/|Vzz|. In the methods other than HSE06, b and Vzz are from the principal values whose axes lie nearest to HSE06's. An atom's spin is the net spin, in electrons, of all the space that is nearer to it than to any other atom, so a vacancy's is shared among its neighbours. The parts by angular momentum are those within its PAW sphere, which misses much of a diffuse orbital and can take in some of a neighbour's. Places are in Å from the defect's middle. They and the axes are in the Cartesian frame of the primitive cell below. A small v is a vacancy.", "notes": ["In the search this charge was never the lowest, at any Fermi level in the gap, so it would be seen only out of equilibrium, as after light or irradiation."], "structure_in_HSE06": {"in_words": "One F lies on a 3-fold site of O, with 2 Hf at 2.08 to 2.21 Å, 1 Sn at 2.34 Å and 2 O at 2.46 to 2.64 Å. One Sn lies on a 7-fold site of Hf, with 6 O at 2.05 to 2.55 Å and 1 F at 2.34 Å. Those two atoms are 2.34 Å apart.", "atoms_as_element_x_y_z_spin": ["F 0.63 0.90 -0.42 0.06", "Sn -0.63 -0.90 0.42 0.42", "O 1.20 -1.82 0.62 0.07", "Hf 2.40 1.95 -0.13 0.00", "O -1.75 -2.33 1.54 0.04", "O 0.15 -0.05 2.23 0.06", "Hf -0.22 1.48 -2.38 0.00", "O -1.35 -2.27 -1.17 0.09", "O -2.28 0.44 1.36 0.07", "O 1.55 2.53 -2.00 0.00", "O -1.77 0.42 -1.44 0.07", "O 1.12 3.36 0.59 0.00", "O 0.98 -0.05 -3.00 0.00", "O -1.24 3.00 -1.12 0.00", "O 2.94 0.43 1.28 0.00", "O 3.35 0.34 -1.33 0.00"]}, "spin_on_all_atoms_by_element": {"HSE06": {"F": 0.06, "Hf": 0.06, "O": 0.46, "Sn": 0.42}, "DD-PBE0": {"F": 0.06, "Hf": 0.06, "O": 0.47, "Sn": 0.41}, "r²SCAN": {"F": 0.06, "Hf": 0.07, "O": 0.47, "Sn": 0.41}, "PBEsol": {"F": 0.05, "Hf": 0.09, "O": 0.49, "Sn": 0.37}}, "isotopes": {"¹¹⁹Sn": {"I": "1/2", "γ/2π_MHz/T": -15.966, "natural_abundance_percent": 8.59, "tests_on_radicals": {"with s-like spin": {"all_electron_a_in_HSE06_MHz": -4108, "VASP's_error_percent": {"HSE06": -2, "r²SCAN": -3, "PBEsol": 4}}, "with pure p spin": {"all_electron_a_in_HSE06_MHz": -1134, "VASP's_error_percent": {"HSE06": -9, "r²SCAN": -22, "PBEsol": 8}}, "VASP's_error_in_b_in_HSE06_percent": 0}}, "¹⁹F": {"I": "1/2", "γ/2π_MHz/T": 40.078, "natural_abundance_percent": 100.0, "tests_on_radicals": {"with s-like spin": {"all_electron_a_in_HSE06_MHz": 999, "VASP's_error_percent": {"HSE06": -1, "r²SCAN": 7, "PBEsol": 0}}, "with pure p spin": {"all_electron_a_in_HSE06_MHz": 153, "VASP's_error_percent": {"HSE06": 32, "r²SCAN": 205, "PBEsol": 59}}, "VASP's_error_in_b_in_HSE06_percent": 1}}, "¹⁷O": {"I": "5/2", "γ/2π_MHz/T": -5.774, "Q_barn": -0.0256, "natural_abundance_percent": 0.038, "tests_on_radicals": {"with s-like spin": {"all_electron_a_in_HSE06_MHz": -275, "VASP's_error_percent": {"HSE06": 3, "r²SCAN": 15, "PBEsol": 6}}, "with pure p spin": {"all_electron_a_in_HSE06_MHz": -58.8, "VASP's_error_percent": {"HSE06": 5, "r²SCAN": 69, "PBEsol": 19}}, "VASP's_error_in_b_in_HSE06_percent": 2}}, "¹⁷⁷Hf": {"I": "7/2", "γ/2π_MHz/T": 1.728, "Q_barn": 3.37, "natural_abundance_percent": 18.6, "tests_on_radicals": {"with pure d spin": "none", "with s-like spin": {"all_electron_a_in_HSE06_MHz": 511, "VASP's_error_percent": {"HSE06": 10, "r²SCAN": 10, "PBEsol": 12}}, "VASP's_error_in_b_in_HSE06_percent": -7}}}, "about_the_shells": "No symmetry was imposed on the runs. The approximate point group has those of the crystal's operations that keep the nearby atoms within 0.07 Å (0.2 Å in a flexible network, if its bonds match), and the main spins and their couplings within 15%, in HSE06 or on a mesh if one was run. Spins and tensors are averaged over it, since the supercell and its k-point often have less symmetry than the defect. Where they split like nuclei by more than that, the group found is too low. A shell is the nuclei of one element that lie about as far from the defect's middle and whose principal values match within about 5% of the largest, by symmetry or by chance. Its values are their mean, and its place, neighbours and axis are those of one of them. Only the defect's own atoms, those with the most spin and the most strongly coupled are given, and none that lies nearly as close to the defect's image in the next cell. The values are for one frozen structure, whose spin can be gathered on fewer atoms than ESR finds. A real centre that hops or tunnels between like distortions shows their average, and one on another of the host's sites may differ.", "approximate_point_group": "C1", "shells": [{"nucleus": "¹¹⁹Sn", "count": 1, "role": "the defect's own and the one with the most spin in HSE06", "place_Å": "-0.63 -0.90 0.42", "neighbours": "5 O at 2.05 to 2.32 Å and 1 F at 2.34 Å", "spin_on_each_atom": {"HSE06": 0.421, "DD-PBE0": 0.415, "r²SCAN": 0.406, "PBEsol": 0.366}, "spin_in_its_sphere_in_HSE06": {"s": 0.525, "p": 0.052, "d": -0.001, "f": 0.002}, "isotropic_a_MHz": {"HSE06": -25509, "DD-PBE0": -25301, "r²SCAN": -26713, "PBEsol": -22869}, "axial_b_MHz": {"HSE06": -96.4, "DD-PBE0": -94.1, "r²SCAN": -92.1, "PBEsol": -74.0}, "principal_values_in_HSE06_MHz": [-25702, -25419, -25406], "axis_of_b_in_HSE06": "0.22 -0.64 0.74"}, {"nucleus": "¹⁹F", "count": 1, "role": "the defect's own", "place_Å": "0.63 0.90 -0.42", "from_the_nearest_atom_with_the_most_spin_Å": 2.34, "neighbours": "2 Hf at 2.08 to 2.21 Å and 1 Sn at 2.34 Å", "spin_on_each_atom": {"HSE06": 0.056, "DD-PBE0": 0.056, "r²SCAN": 0.055, "PBEsol": 0.052}, "spin_in_its_sphere_in_HSE06": {"s": 0.005, "p": 0.023}, "isotropic_a_MHz": {"HSE06": 523, "DD-PBE0": 517, "r²SCAN": 522, "PBEsol": 453}, "core's_part_of_a_in_HSE06_MHz": -28.9, "axial_b_MHz": {"HSE06": 56.8, "DD-PBE0": 57.0, "r²SCAN": 56.3, "PBEsol": 52.4}, "principal_values_in_HSE06_MHz": [636, 468, 464], "axis_of_b_in_HSE06": "0.51 0.81 -0.29"}, {"nucleus": "¹⁷O", "count": 1, "place_Å": "-1.35 -2.27 -1.16", "from_the_nearest_atom_with_the_most_spin_Å": 2.21, "neighbours": "3 Hf at 2.13 to 2.21 Å and 1 Sn at 2.21 Å", "spin_on_each_atom": {"HSE06": 0.092, "DD-PBE0": 0.092, "r²SCAN": 0.091, "PBEsol": 0.09}, "spin_in_its_sphere_in_HSE06": {"s": 0.011, "p": 0.063}, "isotropic_a_MHz": {"HSE06": -94.7, "DD-PBE0": -93.5, "r²SCAN": -94.7, "PBEsol": -80.7}, "core's_part_of_a_in_HSE06_MHz": 9.41, "axial_b_MHz": {"HSE06": -12.9, "DD-PBE0": -13.0, "r²SCAN": -12.7, "PBEsol": -12.1}, "principal_values_in_HSE06_MHz": [-121, -82.1, -81.6], "axis_of_b_in_HSE06": "0.38 0.67 0.64", "quadrupole_coupling_eQVzz/h_MHz": {"HSE06": -1.23, "DD-PBE0": -1.23, "r²SCAN": -1.2, "PBEsol": -1.33}, "η_in_HSE06": 0.33}, {"nucleus": "¹⁷O", "count": 1, "place_Å": "1.20 -1.82 0.62", "from_the_nearest_atom_with_the_most_spin_Å": 2.05, "neighbours": "2 Hf at 2.01 to 2.10 Å and 1 Sn at 2.05 Å", "spin_on_each_atom": {"HSE06": 0.073, "DD-PBE0": 0.074, "r²SCAN": 0.073, "PBEsol": 0.075}, "spin_in_its_sphere_in_HSE06": {"s": 0.008, "p": 0.056}, "isotropic_a_MHz": {"HSE06": -71.6, "DD-PBE0": -71.1, "r²SCAN": -71.8, "PBEsol": -64.2}, "core's_part_of_a_in_HSE06_MHz": 8.45, "axial_b_MHz": {"HSE06": -11.4, "DD-PBE0": -11.5, "r²SCAN": -11.3, "PBEsol": -11.1}, "principal_values_in_HSE06_MHz": [-94.5, -60.3, -60.1], "axis_of_b_in_HSE06": "0.85 -0.40 0.35", "quadrupole_coupling_eQVzz/h_MHz": {"HSE06": -2.29, "DD-PBE0": -2.27, "r²SCAN": -2.15, "PBEsol": -2.23}, "η_in_HSE06": 0.41}, {"nucleus": "¹⁷O", "count": 1, "place_Å": "-1.77 0.42 -1.44", "from_the_nearest_atom_with_the_most_spin_Å": 2.55, "neighbours": "3 Hf at 2.09 to 2.20 Å", "spin_on_each_atom": {"HSE06": 0.072, "DD-PBE0": 0.072, "r²SCAN": 0.071, "PBEsol": 0.071}, "spin_in_its_sphere_in_HSE06": {"s": 0.006, "p": 0.045}, "isotropic_a_MHz": {"HSE06": -55.1, "DD-PBE0": -54.0, "r²SCAN": -56.7, "PBEsol": -44.0}, "core's_part_of_a_in_HSE06_MHz": 7.02, "axial_b_MHz": {"HSE06": -9.41, "DD-PBE0": -9.44, "r²SCAN": -9.33, "PBEsol": -8.91}, "principal_values_in_HSE06_MHz": [-73.9, -45.7, -45.7], "axis_of_b_in_HSE06": "0.46 -0.46 0.76", "quadrupole_coupling_eQVzz/h_MHz": {"HSE06": 1.01, "DD-PBE0": 0.98, "r²SCAN": 0.91, "PBEsol": 0.69}, "η_in_HSE06": 0.3}, {"nucleus": "¹⁷O", "count": 1, "place_Å": "-2.28 0.44 1.36", "from_the_nearest_atom_with_the_most_spin_Å": 2.32, "neighbours": "3 Hf at 2.12 to 2.22 Å and 1 Sn at 2.32 Å", "spin_on_each_atom": {"HSE06": 0.068, "DD-PBE0": 0.068, "r²SCAN": 0.065, "PBEsol": 0.066}, "spin_in_its_sphere_in_HSE06": {"s": 0.006, "p": 0.043}, "isotropic_a_MHz": {"HSE06": -49.8, "DD-PBE0": -49.0, "r²SCAN": -50.2, "PBEsol": -40.4}, "core's_part_of_a_in_HSE06_MHz": 6.65, "axial_b_MHz": {"HSE06": -8.99, "DD-PBE0": -9.0, "r²SCAN": -8.56, "PBEsol": -8.11}, "principal_values_in_HSE06_MHz": [-67.8, -40.9, -40.7], "axis_of_b_in_HSE06": "0.60 -0.52 -0.60", "quadrupole_coupling_eQVzz/h_MHz": {"HSE06": -0.71, "DD-PBE0": -0.73, "r²SCAN": -0.86, "PBEsol": -0.93}, "η_in_HSE06": 0.84}, {"nucleus": "¹⁷O", "count": 1, "place_Å": "0.15 -0.05 2.23", "from_the_nearest_atom_with_the_most_spin_Å": 2.15, "neighbours": "2 Hf at 2.04 to 2.06 Å and 1 Sn at 2.15 Å", "spin_on_each_atom": {"HSE06": 0.057, "DD-PBE0": 0.057, "r²SCAN": 0.056, "PBEsol": 0.059}, "spin_in_its_sphere_in_HSE06": {"s": 0.004, "p": 0.042}, "isotropic_a_MHz": {"HSE06": -35.3, "DD-PBE0": -34.9, "r²SCAN": -35.7, "PBEsol": -30.1}, "core's_part_of_a_in_HSE06_MHz": 6.81, "axial_b_MHz": {"HSE06": -8.83, "DD-PBE0": -8.89, "r²SCAN": -8.63, "PBEsol": -8.59}, "principal_values_in_HSE06_MHz": [-53.0, -26.6, -26.4], "axis_of_b_in_HSE06": "0.36 0.19 0.92", "quadrupole_coupling_eQVzz/h_MHz": {"HSE06": 1.44, "DD-PBE0": 1.39, "r²SCAN": 1.2, "PBEsol": 1.21}, "η_in_HSE06": 0.89}, {"nucleus": "¹⁷⁷Hf", "count": 1, "place_Å": "2.29 -3.33 -0.15", "from_the_nearest_atom_with_the_most_spin_Å": 3.84, "neighbours": "7 O at 2.01 to 2.29 Å", "spin_on_each_atom": {"HSE06": 0.005, "DD-PBE0": 0.006, "r²SCAN": 0.006, "PBEsol": 0.007}, "spin_in_its_sphere_in_HSE06": {"d": 0.005}, "isotropic_a_MHz": {"HSE06": 7.19, "DD-PBE0": 7.47, "r²SCAN": 6.67, "PBEsol": 8.63}, "axial_b_MHz": {"HSE06": 0.54, "DD-PBE0": 0.55, "r²SCAN": 0.5, "PBEsol": 0.59}, "principal_values_in_HSE06_MHz": [8.27, 6.94, 6.37], "axis_of_b_in_HSE06": "-0.46 0.62 0.63"}], "agreement_between_methods": {"about": "Each is against HSE06. The overlap is 1 − Σ|s − s′|/Σ(|s| + |s′|) over all atoms, and is 1 where their spins are the same. The counts and the mean are over the shells above that have a principal value of 5 MHz or more in HSE06, and the mean is of the changes' sizes, in the principal value whose axis lies nearest to that of HSE06's largest. DD-PBE0 has nearly HSE06's share of exact exchange in this host, so their agreement is little test.", "DD-PBE0": {"overlap_of_the_atoms'_spins": 0.99, "shells_with_the_same_sign_of_a": "8 of 8", "same_strongest_shell": true, "mean_change_in_the_largest_principal_value_percent": 1}, "r²SCAN": {"overlap_of_the_atoms'_spins": 0.98, "shells_with_the_same_sign_of_a": "8 of 8", "same_strongest_shell": true, "mean_change_in_the_largest_principal_value_percent": 2}, "PBEsol": {"overlap_of_the_atoms'_spins": 0.94, "shells_with_the_same_sign_of_a": "8 of 8", "same_strongest_shell": true, "mean_change_in_the_largest_principal_value_percent": 13}}, "host_crystal": {"space_group": "P2_1/c", "primitive_cell_Å": ["5.1136 0.0000 -0.0068", "0.0000 5.1816 0.0000", "-0.8647 0.0000 5.2237"], "supercell_matrix": [[-1, 2, -1], [1, 2, 1], [2, -1, -1]], "nearest_image_Å": 12.4}, "run_times": ["a rough start in PBEsol or PBEsol+U, an HSE06 relaxation, and the couplings in HSE06 and then in the three other methods, in VASP (144 atoms): 8,088 s on 16 vCPUs (Intel Xeon)."]}